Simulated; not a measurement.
{"formula": "K2Sn2O3", "space_group": "I2_13", "property": "elastic stiffness", "method": {"name": "r²SCAN, from the stresses under strains of about 1% with the atoms relaxed, at 0 K", "program": "dft", "known_error": "In our tests of r²SCAN on semiconductors and insulators without moments, the bulk modulus was typically 6% from the measured one (167 crystals), and the shear modulus 4%, mostly too high (57)."}, "notes": ["The constants are the independent ones, in Voigt's notation.", "The first three moduli are a polycrystal's, as Hill's means of Reuss's and Voigt's bounds, and they give the sound speeds and the Debye temperature. The hydrostatic bulk modulus is a single crystal's, in the limit of zero pressure. The minimum conductivity is Cahill's estimate of what vibrations alone would carry in the same solid fully disordered, at high temperature, and isn't the crystal's.", "An elastically stable crystal can still have unstable vibrations.", "The values leave out spin–orbit coupling.", "The remaining notes are on the crystal's structure and ground state.", "The gap in r²SCAN is typically 20 to 30% too narrow, by our tests."], "values": {"bulk_modulus_GPa": 26.6, "shear_modulus_GPa": 19.0, "young_modulus_GPa": 46.0, "poisson_ratio": 0.21, "elastically_stable": true, "elastic_constants_GPa": {"C11": 48.7, "C12": 15.5, "C44": 20.7}, "density_g_per_cm3": 4.13, "hydrostatic_bulk_modulus_GPa": 26.6, "bulk_modulus_bounds_GPa": [26.6, 26.6], "shear_modulus_bounds_GPa": [18.9, 19.1], "universal_anisotropy_index": 0.05, "bulk_over_shear_modulus": 1.4, "young_moduli_along_x_y_z_GPa": [41.2, 41.2, 41.2], "linear_compressibilities_along_x_y_z_per_TPa": [12.5, 12.5, 12.5], "longitudinal_sound_speed_km_per_s": 3.54, "transverse_sound_speed_km_per_s": 2.14, "mean_sound_speed_km_per_s": 2.37, "debye_temperature_K": 256, "minimum_lattice_thermal_conductivity_W_per_m_K": 0.57}, "measured": ["Measured on K2Sn2O3 (rhombohedral, R-3m): density 3.98 g/cm³."], "structure": {"cell": {"a": 8.362}, "sites": [["K", "8a", 0.0093, 0.0093, 0.0093], ["Sn", "8a", 0.2449, 0.2449, 0.2449], ["O", "12b", 0.2668, 0, 0.25]], "relaxed_in": "r²SCAN", "starting_structure": "a calculated one from the Materials Project"}, "ground_state": {"method": "r²SCAN", "program": "dft", "energy_above_hull_meV_per_atom": 0, "magnetic_order": "none"}, "run_times": {"this_property": ["r²SCAN relaxation in a fixed cell for the elastic constants, 2 runs (14 atoms, 4×4×4 k-mesh, 5 steps): 19 to 21 s each on 16 vCPUs (AMD EPYC).", "r²SCAN relaxation in a fixed cell for the elastic constants (14 atoms, 4×4×4 k-mesh, 2 steps): 16 s on 4 vCPUs (AMD EPYC).", "Together these used 12 vCPU-minutes."]}}